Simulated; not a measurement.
{"formula": "SiC", "space_group": "P3m1", "property": "band gap", "method": {"name": "HSE06, without phonons or spin–orbit coupling, but for the values that name the coupling", "program": "our DFT code", "known_error": "In our tests on 150 semiconductors to which it gave 1 to 4 eV, HSE06 missed the measured gap by 0.3 eV on average, and was up to about 1 eV too narrow in ionic ones."}, "caution": "The crystal's structure or ground state is in some doubt; see the notes after the results.", "values": {"band_gap_eV": 2.49, "gap_type": "indirect", "valence_top_at": "Γ", "conduction_bottom_at": "M", "least_direct_gap_eV": 3.7, "least_direct_gap_at": "L", "band_gap_with_spin_orbit_eV": 2.49}, "measured": ["Measured on SiC (3C): band gap 2.3 eV (indirect; same value listed for 0 K and room temperature).", "Measured on SiC (2H, P63mc): band gap 3.2 eV.", "Measured on SiC (hexagonal, P63mc): band gap 2.86 eV (single crystal, 300 K, indirect, optical absorption).", "Measured on SiC (3C, F-43m): smallest direct gap 6.0 eV (298 K)."], "structure": {"cell": {"a": 3.079, "c": 52.865}, "sites": [["Si", "1a", 0, 0, 0], ["Si", "1a", 0, 0, 0.0953], ["Si", "1a", 0, 0, 0.238], ["Si", "1a", 0, 0, 0.4285], ["Si", "1a", 0, 0, 0.5238], ["Si", "1a", 0, 0, 0.7142], ["Si", "1a", 0, 0, 0.8095], ["Si", "1b", "1/3", "2/3", 0.0477], ["Si", "1b", "1/3", "2/3", 0.1905], ["Si", "1b", "1/3", "2/3", 0.3333], ["Si", "1b", "1/3", "2/3", 0.4761], ["Si", "1b", "1/3", "2/3", 0.619], ["Si", "1b", "1/3", "2/3", 0.7619], ["Si", "1b", "1/3", "2/3", 0.9048], ["Si", "1c", "2/3", "1/3", 0.1429], ["Si", "1c", "2/3", "1/3", 0.2856], ["Si", "1c", "2/3", "1/3", 0.3809], ["Si", "1c", "2/3", "1/3", 0.5714], ["Si", "1c", "2/3", "1/3", 0.6667], ["Si", "1c", "2/3", "1/3", 0.8571], ["Si", "1c", "2/3", "1/3", 0.9524], ["C", "1a", 0, 0, 0.0357], ["C", "1a", 0, 0, 0.131], ["C", "1a", 0, 0, 0.2738], ["C", "1a", 0, 0, 0.4642], ["C", "1a", 0, 0, 0.5595], ["C", "1a", 0, 0, 0.7499], ["C", "1a", 0, 0, 0.8453], ["C", "1b", "1/3", "2/3", 0.0835], ["C", "1b", "1/3", "2/3", 0.2262], ["C", "1b", "1/3", "2/3", 0.3691], ["C", "1b", "1/3", "2/3", 0.512], ["C", "1b", "1/3", "2/3", 0.6548], ["C", "1b", "1/3", "2/3", 0.7977], ["C", "1b", "1/3", "2/3", 0.9406], ["C", "1c", "2/3", "1/3", 0.1786], ["C", "1c", "2/3", "1/3", 0.3213], ["C", "1c", "2/3", "1/3", 0.4166], ["C", "1c", "2/3", "1/3", 0.6071], ["C", "1c", "2/3", "1/3", 0.7024], ["C", "1c", "2/3", "1/3", 0.8928], ["C", "1c", "2/3", "1/3", 0.9881]], "relaxed_in": "r²SCAN", "starting_structure": "a calculated one from the Materials Project"}, "ground_state": {"method": "r²SCAN", "program": "our DFT code", "energy_above_hull_meV_per_atom": 0, "band_gap_eV": 1.97, "magnetic_order": "none"}, "notes_on_the_results": {"notes": ["Spin–orbit coupling doesn't change the gap in r²SCAN on this structure, and so is taken not to change HSE06's.", "The remaining notes are on the crystal's structure and ground state.", "Another structure of this formula is level with the crystal within the error of its estimate. The estimate rests on a stored DFT result in VASP's r²SCAN, shifted by a fit to the scale of our DFT code's r²SCAN. Only the shift depends on a structure that a learned potential relaxed."]}, "run_times": {"this_property": ["Our DFT code, HSE06 single point with band energies (42 atoms, 64 k-points, bands at 1 k-point): 95 s on 16 vCPUs (AMD EPYC).", "Our DFT code, r²SCAN+SOC single point with band energies (42 atoms, 64 k-points, with a search for the band edges over many further k-points): 75 s on 16 vCPUs (AMD EPYC).", "Together these used 45 vCPU-minutes.", "Of these, the runs added for a study of the band edges with spin–orbit coupling (methods run: r²SCAN+SOC) used 20 vCPU-minutes.", "A calculation may also rest on runs that weren't added for it."]}}